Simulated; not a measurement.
{"formula": "CaScZrIr2", "space_group": "I-4m2", "property": "Mössbauer parameters", "of": {"nucleus": "193Ir"}, "method": {"name": "r²SCAN", "program": "dft", "known_error": "These runs use's own PAW data, which differ from the ground state's."}, "notes": ["Spin–orbit coupling is left out, which can move the gradients at and beside Ir. In our tests it moved some heavy elements' by next to nothing, and Bi's in Bi₂Se₃ by over half."], "structure": {"cell": {"a": 4.403, "c": 11.332}, "sites": [["Ca", "2a", 0, 0, 0], ["Sc", "2c", 0, 0.5, 0.25], ["Zr", "2d", 0, 0.5, 0.75], ["Ir", "4e", 0, 0, 0.3869]], "relaxed_in": "r²SCAN", "starting_structure": "a calculated one from the Alexandria database"}, "values": {"sites": {"Ir": {"isomer_shift_mm_per_s": 2.72, "quadrupole_splitting_mm_per_s": -3.88, "Vzz_1e21_V_per_m2": -25.1, "asymmetry": 0.06, "Vzz_axis": "along c (towards a neighbouring Ir)"}}}, "ground_state": {"method": "r²SCAN", "program": "dft", "energy_above_hull_meV_per_atom": 56, "magnetic_order": "none"}, "notes_on_the_results": {"notes": ["The parameters are for atoms at rest. Velocities are for the γ ray of 73 keV. The splitting has the sign of eQVzz, for the ground level's tabulated quadrupole moment Q of +751 mb (Stone, IAEA, INDC(NDS)-0833, 2021).", "By Löwdin's projections in the DFT code, Ir's d orbitals hold 8.15 electrons, and dxy + dx²−y² − (dxz + dyz)/2 − dz² is +0.11, with z along the axis of Vzz. These counts move charge from anions to cations, so they compare only between sites with like neighbours, and to about 0.03 electron. A positive imbalance makes Vzz more positive, but uneven p orbitals, which aren't counted, often outweigh it.", "The isomer shift is against Ir metal, from the density at the nucleus by a straight line that is fitted to the measured shifts of 7 sites. So few sites make the known error itself unsure, and five of them are complex ions, which we calculated in salts of our own choice."]}, "run_times": {"this_property": ["r²SCAN single point with electric field gradients (5 atoms, 4,000 k-points): 2.2 min on 4 vCPUs (Intel Xeon).", "r²SCAN single point with electric field gradients on a coarser k-mesh as a check (5 atoms, 1,600 k-points): 20 s on 4 vCPUs (Intel Xeon).", "r²SCAN single point (5 atoms, 864 k-points): 23 s on 4 vCPUs (AMD EPYC).", "Together these used 12 vCPU-minutes."]}}